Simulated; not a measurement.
{"formula": "CH4O2N2", "space_group": "P2_12_12_1", "property": "refractive index and optical absorption", "method": {"name": "r²SCAN+rVV10 by independent particles, moved to HSE06's gap, without excitons, local fields, phonons or spin–orbit coupling", "program": "dft", "known_error": "In our tests on three crystals of molecules or rare-gas atoms the refractive index was 6 to 9% too high, partly because their relaxed cells are denser than the measured ones."}, "notes": ["The onsets rest on HSE06's gap, which is too narrow in such crystals, and leave out excitons, which lower a real edge and so take back much of that error, or reverse it. In our two tests, that gap lay 0.3 and 0.4 eV above the measured edge of absorption.", "Coordinates of k are in the reciprocal axes of the conventional cell.", "The remaining notes are on the crystal's structure and ground state.", "In a crystal of molecules, the gap in r²SCAN+rVV10 was typically 35 to 45% narrower than by G₀W₀ in our tests."], "structure": {"cell": {"a": 4.578, "b": 7.284, "c": 8.561}, "sites": [["C", "4a", 0.1151, 0.0161, 0.4952], ["H", "4a", 0.0609, 0.2228, 0.8531], ["H", "4a", 0.1559, 0.8491, 0.7718], ["H", "4a", 0.2133, 0.3446, 0.7037], ["H", "4a", 0.2981, 0.5128, 0.9147], ["O", "4a", 0.0431, 0.1249, 0.3869], ["O", "4a", 0.1493, 0.072, 0.0048], ["N", "4a", 0.0456, 0.3418, 0.7864], ["N", "4a", 0.0839, 0.5005, 0.882]], "relaxed_in": "r²SCAN+rVV10", "starting_structure": "a measured one from the Crystallography Open Database"}, "values": {"refractive_index_at_long_wavelengths": 1.61, "electronic_permittivity": 2.59, "refractive_index_at_589_nm": 1.62, "refractive_index_at_589_nm_by_polarisation": {"along a": 1.65, "along b": 1.58, "along c": 1.64}, "birefringence_at_long_wavelengths": 0.068, "birefringence_at_589_nm": 0.072, "abbe_number": 61, "onset_of_direct_absorption_at_1_per_μm_eV": 7.25, "onset_above_band_gap_eV": 0.01, "onset_of_direct_absorption_at_10_per_μm_eV": 7.41, "direct_absorption_at_589_nm_per_μm": 0, "efficiency_of_an_ideal_solar_cell_0.5_μm_thick_by_direct_absorption_percent": 0.0}, "ground_state": {"method": "r²SCAN+rVV10", "program": "dft", "energy_above_hull_meV_per_atom": 133, "magnetic_order": "none"}, "notes_on_the_results": {"notes": ["Every transition is moved up by 1.24 eV, which makes the least direct gap 7.25 eV, as in HSE06. That is also its band gap, to within 0.02 eV.", "The transition across r²SCAN+rVV10's least direct gap, at a point near k = (0.44, 0, 0), is weak: its Kane energy 2|p|²/m is 0.90 eV, as a mean over polarisations (0.79 along a, 0.61 along b and 1.3 along c). That is summed over the 2 transitions within about 0.03 eV of the lowest. The first transition at that point whose mean Kane energy is 1 eV or more lies 1.11 eV higher.", "The polarisations' onsets lie close together: their spread, from where one reaches 1 per μm to where all do, is 0.01 eV.", "Up to 14 eV, the mean ε₂, smoothed by 0.1 eV, has peaks of 1.8 at 7.7 eV and 4.3 at 8.5 eV."]}, "run_times": {"this_property": ["HSE06 single point with band energies (36 atoms, 24 k-points, bands at 8 k-points): 24 s on 16 vCPUs (Intel Xeon).", "r²SCAN+rVV10 single point with independent-particle optics (36 atoms, 60 k-points, 30-point k-mesh for the optics, 142 bands, k·p interpolation between the k-points): 17 s on 16 vCPUs (AMD EPYC).", "r²SCAN+rVV10 single point with independent-particle optics (36 atoms, 60 k-points, 1 k-point for the optics, 58 empty bands): 14 s on 16 vCPUs (Intel Xeon).", "Together these used 15 vCPU-minutes."]}}